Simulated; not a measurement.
{"formula": "CdZn4O5", "space_group": "I-4m2", "property": "point defect", "of": {"defect": "O vacancy", "site": ["O", "4f", 0, 0.5, 0.0615]}, "method": {"name": "HSE06 supercell at one k-point, with the atoms held where r²SCAN left them after a search in PBEsol, and corrected for its size", "program": "VASP 6.6.1, with our DFT code for the band gap and the permittivities, and pydefect 0.10.1 for the correction", "known_error": "Seven anion vacancies' levels were 0.5 eV from measured ones on average."}, "notes": ["The remaining notes are on the crystal's structure and ground state.", "The gap of an oxide of Zn, Cd, In or tetravalent Sn in r²SCAN is often half the real one."], "caution": "Some of these results are doubtful; see the notes after them.", "values": {"host_band_gap_eV": 1.89, "stable_charges": [2, 0], "further_charges_may_be_stable": true, "transition_levels": [{"charges": "+2/0", "above_valence_band_eV": 0.97, "below_conduction_band_eV": 0.92}]}, "structure": {"cell": {"a": 3.276, "c": 23.46}, "sites": [["Cd", "2a", 0, 0, 0], ["Zn", "4e", 0, 0, 0.2028], ["Zn", "4e", 0, 0, 0.3914], ["O", "2c", 0, 0.5, 0.25], ["O", "4f", 0, 0.5, 0.0615], ["O", "4f", 0, 0.5, 0.6557]], "relaxed_in": "r²SCAN", "starting_structure": "a calculated one, made by putting other elements into a structure from the Materials Project or the Crystallography Open Database and relaxing it with the learned potential PET-OMat"}, "ground_state": {"method": "r²SCAN", "program": "our DFT code", "energy_above_hull_meV_per_atom": 38, "magnetic_order": "none"}, "notes_on_the_results": {"notes": ["Charges from +2 to 0 were calculated, in a supercell of 90 atoms whose images lie 9.8 Å apart. There, at one mean-value k-point, away from Γ, VASP relaxed eight defect structures with PBEsol, and then, with r²SCAN, the best at each charge that the defect held. A relaxation stops, often at its first step in the second functional, once it is predicted to gain under 4 meV more in the first or 8 meV in the second, and that gain is counted. One that runs out of steps may have up to 50 meV left. The size correction (after Kumagai and Oba) uses a static permittivity of 10.1 to 10.4 by axis. Of three sites it is on the one that is lowest at a charge of +2, by 0.01 and 0.05 eV in PBEsol. Its other charges were started only there, and on another site its levels may differ.", "VASP then ran HSE06 on three of the defect's structures and on the perfect cell, with the atoms held. Those are the states that were stable in r²SCAN or might become so, and the hybrid hasn't tested any other charge. The valence-band top is the perfect cell's highest level, moved by r²SCAN's step from its k-point to the true top, and the gap of 1.9 eV is HSE06's by our DFT code.", "As the Fermi level rises through the gap, the defect's charge goes from +2 to 0. (+2/0) lies 0.97 eV above the valence-band top and 0.92 eV below the conduction-band bottom. It takes more than one electron at once, but there the charge +1 lies 0.01 eV higher, so near that a negative U isn't shown. No negative state was found to be stable in the gap.", "Counting from the valence-band top, the study from r²SCAN's energies, in the same gap, has (+2/+1) at 1.01 eV; (+1/0) at 1.07 eV. Not all of that study's levels are settled.", "At a charge of +2, its 2 nearest Zn (at first 1.97 Å away) move about 0.45 Å outwards, and its 2 nearest Cd (at first 2.18 Å away) move about 0.25 Å outwards. At a charge of 0, its 2 nearest Zn (at first 1.97 Å away) move about 0.05 Å inwards, and its 2 nearest Cd (at first 2.18 Å away) move about 0.35 Å inwards.", "No run was made at a negative charge, since the search stops where PBEsol shows no level of the defect's own for more electrons, so such a state isn't ruled out. Not every starting structure settled in the search for a distortion that traps an electron at a charge of +2, so a lower state at a charge of +1 may have been missed."]}, "run_times": {"this_property": ["Our DFT code, r²SCAN single point (10 atoms, 81 k-points): 4 s on 4 vCPUs (Intel Xeon 6975P-C).", "Our DFT code, HSE06 single point (10 atoms, 144 k-points): 15 min on 16 vCPUs (AMD EPYC).", "Our DFT code, r²SCAN single point with band energies (10 atoms, 243 k-points, bands at 4 k-points): 8 s on 4 vCPUs (AMD EPYC 9R45).", "Our DFT code, r²SCAN DFPT Γ-point phonons, permittivity and Born charges with their ground state (10 atoms, 288 k-points, 1,944-point k-mesh for the density and further k-points of its own for the field's response): 9.3 min on 4 vCPUs (Intel Xeon 6975P-C).", "pydefect, finite-size charge corrections, 10 runs: 2 to 3 s each on 4 vCPUs, summing to 25 s.", "Its runs, timed or not, include those on the perfect crystal, and the semilocal search for the defect's structures."]}}